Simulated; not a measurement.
{"formula": "Rb2AgInCl6", "space_group": "Fm-3m", "property": "Bader charges", "method": {"name": "r²SCAN+rVV10, with Bader's analysis of the density", "program": "our DFT code", "known_error": "In our tests on over 100 crystals, our DFT code's and VASP's mean charges of an element differed by 0.01 e in the median, and by about 0.3 e at most, in perchlorates, where our DFT code's match a calculation with all the electrons."}, "notes": ["A Bader charge is not an oxidation state: in a salt it's usually smaller, and in an alloy it also counts how the atoms share the space.", "Our own script averages the atoms' charges, and gives any maximum of the density on a bond between two like atoms of a non-metal or metalloid to those atoms.", "The remaining notes are on the crystal's structure and ground state.", "r²SCAN+rVV10 puts Cu's and Ag's filled d levels too high, so such a compound's gap is typically 1 to 2 eV too narrow, and can close."], "structure": {"cell": {"a": 10.332}, "sites": [["Rb", "8c", 0.25, 0.25, 0.25], ["Ag", "4a", 0, 0, 0], ["In", "4b", 0.5, 0.5, 0.5], ["Cl", "24e", 0.2567, 0, 0]], "relaxed_in": "r²SCAN+rVV10", "starting_structure": "a calculated one from the Materials Project"}, "values": {"mean_charges_e": {"Rb": 0.89, "Ag": 0.67, "In": 1.72, "Cl": -0.7}, "mean_basin_volumes_Å3": {"Rb": 29.5, "Ag": 17.7, "In": 13.4, "Cl": 30.9}}, "ground_state": {"method": "r²SCAN+rVV10", "program": "our DFT code", "energy_above_hull_meV_per_atom": 1, "magnetic_order": "none"}, "run_times": {"this_property": ["Our DFT code, r²SCAN+rVV10 single point with Bader charges (10 atoms, 5×5×5 k-mesh): 15 s on 4 vCPUs (Intel Xeon)."]}}